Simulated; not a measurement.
{"formula": "Li2BaU2S7", "space_group": "I4/mmm", "property": "band gap", "method": {"name": "HSE06, without phonons or spin–orbit coupling", "program": "dft", "known_error": "We have no test on such magnets, and in our tests on four magnetic dioxides of actinides HSE06 missed the measured gap by 0.3 eV on average."}, "notes": ["Whether the gap is direct is judged in the zone of the magnetic cell, which is twice as large as the crystal's primitive cell and folds its bands.", "Spin–orbit coupling, which is left out, splits a partly filled f shell, and may change this gap markedly.", "The remaining notes are on the crystal's structure and ground state.", "A partly filled 5f shell has several states in r²SCAN, and a calculation can end in one that is up to 0.1 eV per atom above the lowest, with another gap and another ranking of the magnetic orders.", "The ground state's moments on uranium are the spins alone, without the orbital moments that spin–orbit coupling brings. The real moments on uranium, and their order, may be quite different, or they may vanish.", "r²SCAN puts the filled 5f levels of uranium too high and the empty ones too low, so the real gap may be much wider than r²SCAN's.", "r²SCAN can choose the wrong magnetic order, or give one to a crystal that really has none."], "values": {"band_gap_eV": 2.02, "gap_type": "indirect, but nearly direct", "least_direct_gap_eV": 2.04, "band_gap_with_spin_orbit_eV": null}, "structure": {"cell": {"a": 5.235, "c": 21.132}, "sites": [["Li", "4d", 0, 0.5, 0.25], ["Ba", "2a", 0, 0, 0], ["U", "4e", 0, 0, 0.3769], ["S", "2b", 0, 0, 0.5], ["S", "4e", 0, 0, 0.2599], ["S", "8g", 0, 0.5, 0.1126]], "relaxed_in": "r²SCAN", "starting_structure": "a calculated one from the Alexandria database"}, "ground_state": {"method": "r²SCAN", "program": "dft", "energy_above_hull_meV_per_atom": 41, "band_gap_eV": 1.22, "band_gap_with_spin_orbit_eV": 0.89, "magnetic_order": "antiferromagnetic"}, "notes_on_the_results": {"notes": ["HSE06 with spin–orbit coupling isn't set up here for magnets. The change that the coupling makes in r²SCAN would leave a gap of 1.68 eV, but what it does to this partly filled shell there needn't hold in HSE06."]}, "run_times": {"this_property": ["HSE06 single point with band energies (24 atoms, 15 k-points, bands at 9 k-points, spin-polarised): 15 min on 16 vCPUs (Intel Xeon).", "HSE06 single point with band energies (24 atoms, 15 k-points, bands at 9 k-points, spin-polarised): 9.8 min on 32 vCPUs (Intel Xeon).", "PBEsol+U single point, 2 runs (24 atoms, 6 k-points, spin-polarised): 42 s each on 4 vCPUs (Intel Xeon).", "PBEsol+U search for the lowest filling of the orbitals (24 atoms, 6 k-points, spin-polarised, light settings): 33 s on 4 vCPUs (Intel Xeon).", "Together these used 9.2 vCPU-hours."]}}